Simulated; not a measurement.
{"conductor": "Mo (bcc)", "boundary": "Σ29 (520)[001] symmetric tilt boundary", "disorientation_deg": 43.6, "series": ["The resistance of grain boundaries in Mo (bcc): symmetric tilt about [001]", "The resistance of the Σ29 (520)[001] symmetric tilt boundary in cubic conductors"], "method": "Landauer transmission at zero bias between two semi-infinite perfect crystals, from plane-wave PAW DFT in our DFT code, in r²SCAN, PBEsol and LAK (the meta-GGA of Lebeda, Aschebrock and Kümmel), all on one structure. The junction's potential comes from a slab of 170 atoms, with about 15 Å or more of each crystal, k-points that span 38 Å or more, a Gaussian smearing of 0.1 eV and no search for lower electronic states. The program then solved that slab again with Fermi–Dirac occupations at 300 K, on k-points that it chose for an error of 1% in the resistance (256 inequivalent ones in r²SCAN, where the table of runs counts the first run's). Each crystal's potential comes from a bulk run of its own. The plane waves fade out smoothly around 450 eV in r²SCAN, 300 eV in PBEsol and 570 eV in LAK. The conductance per area, G, is averaged over the electrons' energies at 300 K, with the atoms at rest, and is summed over 525 inequivalent k-points in r²SCAN, which the program refined. With G₁ and G₂ the perfect crystals' ballistic conductances, the specific resistance is 1/G − (1/G₁ + 1/G₂)/2, a formula that takes the arriving electrons' directions to be randomised. 1 fΩ m² is 10⁻¹⁵ Ω m².", "structure_found_by": "The clean boundary is flat, ordered and at 0 K. 2,293 trials on interatomic potentials, ranked by the learned potential PET-MAD, proposed its forms. r²SCAN relaxed the best in a periodic bicrystal, whose boundaries are about 14 Å apart, and this is the lowest that ended soundly, or the simplest that ties with it. It was then set between two perfect crystals at r²SCAN's lattice, which were held at the offset of that bicrystal's grains, and r²SCAN relaxed the 20 Å between them again, in a slab with about 7 Å or more of each.", "tests": "On 15 ordered grain boundaries in 11 conductors, 25 Å of each crystal in the slab changed the resistance by at most 0.5%. Relaxing a region about 10 Å thicker around each of those boundaries changed its resistance by at most 2%. As a second code, SIESTA with TBtrans repeated 200 of our smaller ordered boundaries in PBEsol, on the same structures and by the same formula. Of those, 95 had a guest, and 183 were drawn at random. It gave no result on 2 more. Our DFT code's whole resistance differed from SIESTA's by a median 1.3%, and by at most 20%.", "lab_check": "This method missed its lab check. As a share of what measured polycrystals show for each boundary crossed, which is itself uncertain by up to twofold, the median resistance of clean coincidence boundaries was about 90% in Al, 20% in Cu and 20% in Ni. Against less certain measurements it was about 50% in Au and 80% in Mo. Aluminium's coherent twin resisted 9 times as much as in its one measurement, in each of two programs. Earlier studies by this method missed too, as real boundaries in bulk metals resisted more than the calculated ones.", "results": {"r²SCAN": {"specific_resistance_fOhm_m2": 1.03, "conductance_per_fOhm_m2": 0.5412, "perfect_crystal's_ballistic_conductance_per_fOhm_m2": 1.22, "percent_of_channels_reflected": 55.7, "program's_estimate_of_the_k_sum's_error_in_the_conductance_percent": 0.9}, "PBEsol": {"specific_resistance_fOhm_m2": 0.978, "conductance_per_fOhm_m2": 0.5645, "perfect_crystal's_ballistic_conductance_per_fOhm_m2": 1.26, "percent_of_channels_reflected": 55.2, "program's_estimate_of_the_k_sum's_error_in_the_conductance_percent": 0.8}, "LAK": {"specific_resistance_fOhm_m2": 1.09, "conductance_per_fOhm_m2": 0.5152, "perfect_crystal's_ballistic_conductance_per_fOhm_m2": 1.18, "percent_of_channels_reflected": 56.3, "program's_estimate_of_the_k_sum's_error_in_the_conductance_percent": 0.8}}, "range_across_methods_as_percent_of_their_mean": 11.0, "resistivity_that_one_such_boundary_across_a_line_every_10_nm_would_add_uOhm_cm": {"r²SCAN": 10.3, "PBEsol": 9.78, "LAK": 10.9}, "copper_calculated_likewise": {"boundary": "Σ5 (210)[001] symmetric tilt boundary", "specific_resistance_fOhm_m2": {"r²SCAN": 0.142, "PBEsol": 0.14, "LAK": 0.146}, "this_boundary's_over_that": {"r²SCAN": 7.3, "PBEsol": 7.0, "LAK": 7.5}}, "the_boundary": {"about": "In r²SCAN, for the clean boundary in the periodic bicrystal. A bond joins atoms within 3.8 Å. An atom is disturbed if its neighbours lie, as a root mean square, over a tenth of the shortest bond from their places in either grain.", "lattice_constants_A": [3.151, 3.151, 3.151], "energy_J_m2": 2.178, "excess_volume_A3_per_A2": 0.25, "repeat's_area_A2": 53.5, "the_boundary's_plane_is": "no mirror or glide plane", "disturbed_atoms_per_nm2": 33.7, "net_bonds_missing_per_nm2": 13.1, "shortest_distances_A": {"bicrystal": {"Mo–Mo": 2.49}, "bulk": {"Mo–Mo": 2.73}}}, "its_electrons": {"method": "r²SCAN", "percent_reflected_at_0.15_eV_below_the_Fermi_level_at_it_and_0.15_eV_above": [56, 56, 56], "least_and_most_Bader_charge_e": {"between_the_crystals": {"Mo": [-0.1, 0.07]}, "in_the_lower_crystal": {"Mo": 0.0}}}, "structure": {"repeat_in_the_plane_A": [[3.1508, 0.0, 0.0], [0.0, 16.9674, 0.0]], "lower_crystal": {"fills_the_heights_below_A": 4.327, "vectors_A": [[3.1508, 0.0, 0.0], [0.0, 16.9674, 0.0], [-1.5754, -4.9732, 0.2925]], "atoms_A": [["Mo", 2.779, 15.038, 7.106]]}, "atoms_between_A": [["Mo", 1.204, 8.891, 4.468], ["Mo", 2.78, 3.925, 4.771], ["Mo", 1.205, 15.924, 5.053], ["Mo", 2.779, 10.935, 5.35], ["Mo", 1.206, 5.968, 5.651], ["Mo", 2.782, 1.008, 5.945], ["Mo", 1.209, 12.991, 6.218], ["Mo", 2.781, 8.013, 6.528], ["Mo", 1.196, 3.05, 6.82], ["Mo", 2.777, 15.048, 7.092], ["Mo", 1.205, 10.061, 7.395], ["Mo", 2.771, 5.099, 7.715], ["Mo", 1.204, 0.134, 7.981], ["Mo", 2.782, 12.105, 8.254], ["Mo", 1.202, 7.135, 8.576], ["Mo", 2.772, 2.19, 8.891], ["Mo", 1.211, 14.171, 9.122], ["Mo", 2.791, 9.183, 9.451], ["Mo", 1.193, 4.221, 9.757], ["Mo", 2.79, 16.237, 10.018], ["Mo", 1.197, 11.224, 10.302], ["Mo", 2.772, 6.257, 10.651], ["Mo", 1.201, 1.311, 10.919], ["Mo", 2.793, 13.291, 11.119], ["Mo", 1.285, 8.299, 11.462], ["Mo", 2.734, 3.334, 11.851], ["Mo", 1.224, 15.384, 12.026], ["Mo", 2.656, 10.36, 12.413], ["Mo", 0.995, 5.329, 12.677], ["Mo", 2.84, 0.414, 12.989], ["Mo", 1.244, 12.475, 13.117], ["Mo", 1.208, 2.387, 13.857], ["Mo", 0.351, 8.323, 13.87], ["Mo", 2.751, 14.444, 13.95], ["Mo", 2.004, 6.344, 14.733], ["Mo", 0.222, 11.211, 15.032], ["Mo", 1.556, 16.445, 15.122], ["Mo", 0.312, 4.261, 15.484], ["Mo", 1.911, 9.239, 15.857], ["Mo", 0.492, 14.263, 16.263], ["Mo", 2.054, 2.213, 16.372], ["Mo", 0.376, 7.185, 16.755], ["Mo", 1.944, 12.174, 17.019], ["Mo", 0.344, 0.195, 17.319], ["Mo", 1.951, 5.13, 17.579], ["Mo", 0.363, 10.118, 17.924], ["Mo", 1.962, 15.126, 18.209], ["Mo", 0.388, 3.101, 18.441], ["Mo", 1.941, 8.069, 18.775], ["Mo", 0.366, 13.044, 19.082], ["Mo", 1.954, 1.07, 19.344], ["Mo", 0.374, 6.011, 19.646], ["Mo", 1.943, 11.004, 19.937], ["Mo", 0.367, 15.987, 20.24], ["Mo", 1.95, 3.983, 20.506], ["Mo", 0.363, 8.944, 20.83], ["Mo", 1.95, 13.931, 21.109], ["Mo", 0.372, 1.943, 21.389], ["Mo", 1.949, 6.9, 21.697], ["Mo", 0.375, 11.875, 21.999], ["Mo", 1.951, 16.858, 22.277], ["Mo", 0.369, 4.855, 22.567], ["Mo", 1.945, 9.83, 22.863], ["Mo", 0.372, 14.805, 23.159], ["Mo", 1.953, 2.81, 23.441], ["Mo", 0.369, 7.78, 23.747], ["Mo", 1.946, 12.757, 24.038], ["Mo", 0.372, 0.764, 24.33]], "upper_crystal": {"fills_the_heights_above_A": 24.474, "vectors_A": [[-3.1508, 0.0, 0.0], [0.0, -16.9674, 0.0], [1.5754, 4.9732, 0.2925]], "atoms_A": [["Mo", 0.371, 1.93, 21.402]]}}, "run_times": ["r²SCAN relaxation between two leads, in our DFT code (116 atoms): 25 s on one H200.", "r²SCAN transmission in our DFT code (170 atoms): 2,755 s on one H200.", "PBEsol transmission in our DFT code (170 atoms): 717 s on one H200.", "LAK transmission in our DFT code (170 atoms): 4,823 s on one H200."]}